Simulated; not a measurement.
{"material": "P6₃mc MoN(10-10) on Pm-3m LuMg(100)", "family": "joints between two conductors", "design": {"substrate": "LuMg", "film": "MoN", "fit": 1}, "method": "One abrupt interface between two stoichiometric slabs in vacuum, at 0 K, with the film strained to the substrate. Indices are on the axes of each space group's standard setting. Each crystal was relaxed beforehand in r²SCAN+rVV10 in VASP. The learned potential PET-MAD ranked its faces and endings, and with D3 chose the arrangement, and but for magnetic metals and some other magnets set the film's thinning and inner displacements and each slab's far face, which DFT holds as they are. r²SCAN+rVV10 in our DFT code (PAW, 480 eV, dipole correction) relaxed up to 6 Å on each side of the interface, and the same atoms of each slab alone, for up to three pairs of endings. The values are those of the pair with the highest work of separation less the cost of its two cuts, which is the potential's less what the bare slabs gain in DFT.", "check_against_measurements": {"summary": "The works were compared with published values for 30 pairs. The 6 pairs of solid elements, whose values rest on estimated surface energies, were 0.27 J/m² off (root mean square), but the 24 of a metal on a carbide, nitride or boride, mostly measured as liquid drops and then raised by 28% (the median by which the solid metals' calculated surface energies exceed their liquids' measured surface tensions), were 1.3 J/m² too high on average, and their differences hardly beat predicting none (1.15 against 1.26 J/m²). The work functions of 41 faces, nearly all of elements, were 0.31 eV off, and 0.11 eV too low on average. Works between other compounds, and the distance, are unchecked. About a fifth of the library was added after this comparison: most of its magnets, ordered alloys and semimetals, every crystal of over 24 atoms, and those with Pr, Nd or a noble gas.", "properties": {"work of separation": {"bar": "missed, with an error in a change of 1.18 J/m², against a bar of 0.45 and 1.44 for predicting no change", "least_change_taken_as_resolved": "1.45 J/m²"}, "contact potential": {"bar": "missed, with an error in a change of 0.41 eV, against a bar of 0.30 and 0.82 for predicting no change", "least_change_taken_as_resolved": "0.45 eV"}}}, "known_limit": "Where our DFT code holds a lanthanide's 4f shell in the core, it uses pslibrary's PAW files with an added f projector. That projector was set by agreement with VASP, so a repeat in VASP isn't wholly independent.", "warnings": ["The 4f electrons of Lu are held in the core, as for a trivalent atom, by pslibrary's PAW files with an added f projector that was set by agreement with VASP.", "Nothing tests how far the two crystals would react in time, or whether this interface could be grown. Other faces, endings or oxygen contents can give very different values."], "substrate": {"formula": "LuMg", "space_group": "Pm-3m", "lattice_lengths_A": [3.71, 3.71, 3.71], "face": "(100)", "cells_in_the_ending": 1, "outer_planes_before_relaxing": "Lu, Mg at 1.9 Å", "on_the_relaxed_bare_face": "each element's outermost atom lies at a depth of 0.0 Å for Lu and 1.7 Å for Mg", "bare_work_function_eV": 3.23}, "film": {"formula": "MoN", "space_group": "P6_3mc", "lattice_lengths_A": [5.733, 5.733, 5.637], "face": "(10-10)", "cells_in_the_ending": 1, "outer_planes_before_relaxing": "N₂, Mo₄ at 0.8 Å, N₂ at 1.7 Å, N₂ at 2.5 Å", "on_the_relaxed_bare_face": "each element's outermost atom lies at a depth of 0.0 Å for N and 0.7 Å for Mo", "note": "The lattice lengths are the unstrained crystal's, and the bare levels the strained film's.", "bare_work_function_eV": 4.23}, "fit": "2 cells of MoN(10-10) on 5 of LuMg(100), with [1-21-3] along [012], in 68.8 Å² and 136 atoms; the film is strained by +4.0% and +2.3% in the plane and −2.3% along its normal", "values": {"work_of_separation_J_per_m2": 3.54, "shortest_distance_across_A": 2.19, "contact_potential_eV": 1.0}, "standard_errors": {"contact_potential_eV": 0.01, "shortest_distance_across_A": 0.01}, "definitions": {"work_of_separation_J_per_m2": "The energy to part the interface into two relaxed slabs, with the film still strained.", "shortest_distance_across_A": "The shortest distance between an atom of the substrate and one of the film.", "contact_potential_eV": "The film's work function less the substrate's, on the bare faces that join.", "standard_errors": "Rough allowances for tied endings, a field in a slab, charge in r²SCAN's bands or a semimetal's gap on the k-mesh. They aren't statistical, and leave out the method's own error."}, "search": ["the learned potential PET-MAD, with D3's dispersion, relaxed 64 placings of 4 pairs of endings, and has a work of separation of 3.53 J/m² for this one", "LuMg ends, before relaxing and in one cell of its face, in Lu, Mg at 1.9 Å", "MoN ends, before relaxing and in one cell of its face, in N₂, Mo₄ at 0.8 Å, N₂ at 1.7 Å, N₂ at 2.5 Å"], "other_endings": ["in the same DFT with MoN ending in another arrangement of the same planes, which ranks 0.00 J/m² behind: contact potential +1.01 eV and work of separation 3.53 J/m², with a bare work function of 4.25 eV for MoN and N–Lu nearest across (its joined cell's furthest atom, of Lu, moved 0.44 Å)", "in the same DFT with LuMg ending in Mg, Lu at 1.9 Å, which ranks 1.27 J/m² behind: contact potential +0.68 eV and work of separation 2.26 J/m², with a bare work function of 3.55 eV for LuMg and N–Mg nearest across (its joined cell's furthest atom, of Lu, moved 1.40 Å; less sure, for a rearranged joined cell and a slab that may have changed form)", "another pair of endings ties with the first, in this ranking or in the potential's alone, so its values could have come first"], "bonding": "shortest distance across 2.19 Å (N–Lu, the film's atom first); contacts within 1.17 times their covalent radii and 0.7 Å of both atoms' shortest: N–Lu 14.5 per nm² at 2.19–2.88 Å, Mo–Lu 8.7 per nm² at 2.69–2.96 Å", "structure": {"cell_A": [[3.71, 7.419, 0.0], [-7.419, 3.71, 0.0], [0.0, 0.0, 43.2]], "symbols": "Mg Lu Mg Lu Mg Lu Mg Lu Mg Lu Mg Lu Mg Lu Mg Lu Mg Lu Mg Lu Mg Lu Mg Lu Mg Lu Mg Lu Mg Lu Mg Lu Mg Lu Mg Lu Mg Lu Mg Lu N N Mo Mo Mo Mo N N N N Mo Mo Mo Mo N N N N Mo Mo Mo Mo N N N N Mo Mo Mo Mo N N N N Mo Mo Mo Mo N N N N Mo Mo Mo Mo N N N N Mo Mo Mo Mo N N N N Mo Mo Mo Mo N N N N Mo Mo Mo Mo N N N N Mo Mo Mo Mo N N N N Mo Mo Mo Mo N N N N Mo Mo Mo Mo N N", "substrate_atoms": 40, "positions_from_the_learned_potential_A": [[-1.85, 5.56, 7.59], [-3.71, 3.71, 9.49], [-1.85, 5.56, 11.34], [-3.71, 3.71, 13.15], [-1.85, 5.56, 15.01], [-3.71, 3.71, 16.83], [-1.9, 5.7, 18.58], [-3.72, 3.69, 20.47], [-1.85, 9.27, 7.59], [-3.71, 7.42, 9.49], [-1.85, 9.27, 11.34], [-3.71, 7.42, 13.15], [-1.85, 9.27, 15.01], [-3.75, 7.44, 16.78], [-1.83, 9.15, 18.57], [-3.62, 7.46, 20.76], [-5.56, 5.56, 7.59], [-3.71, 11.13, 9.49], [-5.56, 5.56, 11.34], [0.0, 0.0, 13.15], [-5.56, 5.56, 15.01], [-7.38, 3.72, 16.84], [-5.54, 5.68, 18.68], [-3.57, 10.94, 20.51], [1.86, 5.56, 7.59], [0.0, 3.71, 9.49], [1.86, 5.56, 11.34], [0.0, 3.71, 13.15], [1.85, 5.56, 15.01], [-0.05, 3.71, 16.85], [1.86, 5.57, 18.59], [-0.14, 3.92, 20.48], [-1.85, 1.85, 7.59], [0.0, 7.42, 9.49], [-1.85, 1.85, 11.34], [0.0, 7.42, 13.15], [-1.85, 1.85, 15.01], [0.02, 7.4, 16.79], [-1.88, 1.73, 18.69], [-0.12, 7.41, 20.78], [-1.83, 7.44, 35.61], [0.93, 8.43, 35.61], [-3.6, 8.25, 34.93], [-0.93, 9.23, 34.84], [-0.0, 6.71, 34.93], [2.73, 7.53, 34.84], [-2.79, 10.27, 34.49], [-3.7, 3.74, 34.49], [-0.44, 7.85, 33.34], [-3.27, 7.08, 33.34], [-4.06, 5.14, 32.62], [-7.05, 4.16, 32.6], [-2.23, 8.91, 32.6], [-3.35, 2.35, 32.6], [-5.12, 3.38, 31.83], [-4.14, 9.69, 31.83], [0.94, 8.39, 30.98], [-1.85, 7.47, 30.96], [-0.89, 9.33, 30.28], [-3.73, 8.38, 30.06], [-2.8, 5.6, 30.28], [-5.53, 4.69, 30.06], [-3.7, 3.76, 29.37], [-2.77, 10.24, 29.39], [-1.35, 1.33, 28.54], [-0.48, 8.05, 28.53], [-6.79, 4.26, 27.76], [-4.29, 5.1, 27.74], [-3.09, 2.4, 27.73], [-2.43, 8.81, 27.75], [-2.34, 4.34, 26.95], [-5.04, 3.17, 26.95], [-1.83, 7.42, 26.09], [0.94, 8.42, 26.1], [-3.63, 8.4, 25.36], [-0.95, 9.24, 25.21], [0.07, 6.55, 25.37], [2.73, 7.45, 25.29], [-2.76, 10.22, 24.56], [-3.7, 3.72, 24.53], [-0.42, 7.82, 23.55], [-3.31, 7.08, 23.56], [-4.14, 5.17, 22.98], [-6.97, 4.22, 23.13], [-2.13, 8.95, 22.87], [-3.28, 2.3, 23.0], [-5.25, 3.47, 22.11], [-4.15, 9.44, 22.05], [0.03, 1.87, 35.61], [-4.64, 6.57, 35.61], [-1.74, 2.69, 34.93], [0.92, 3.67, 34.84], [-5.57, 4.86, 34.93], [-2.83, 5.67, 34.84], [-0.93, 4.7, 34.49], [1.86, 5.59, 34.49], [-6.0, 5.99, 33.34], [-1.41, 1.51, 33.34], [1.51, 7.0, 32.62], [-1.48, 6.01, 32.6], [-0.37, 3.35, 32.6], [-5.21, 7.91, 32.6], [0.44, 5.24, 31.83], [-2.29, 4.13, 31.83], [-4.63, 6.53, 30.98], [0.01, 1.91, 30.96], [0.97, 3.77, 30.28], [-1.88, 2.82, 30.06], [2.76, 7.46, 30.28], [0.04, 6.55, 30.06], [1.87, 5.62, 29.37], [-0.91, 4.67, 29.39], [-3.2, 6.89, 28.54], [-6.04, 6.19, 28.53], [-1.23, 6.11, 27.76], [1.28, 6.96, 27.74], [-4.94, 7.97, 27.73], [-0.58, 3.25, 27.75], [-4.18, 9.88, 26.96], [0.51, 5.06, 26.97], [0.02, 1.87, 26.14], [-4.64, 6.56, 26.1], [-1.81, 2.87, 25.42], [0.89, 3.72, 25.29], [-5.49, 4.67, 25.41], [-2.85, 5.63, 25.21], [-0.94, 4.77, 24.56], [1.88, 5.57, 24.57], [-6.04, 6.01, 23.67], [-1.41, 1.49, 23.66], [1.66, 6.97, 22.96], [-1.61, 5.95, 22.87], [-0.46, 3.31, 23.11], [2.03, 4.2, 22.95], [0.41, 5.41, 22.08], [-2.24, 4.04, 22.12]], "relaxed_positions_A": [[-1.85, 5.56, 7.59], [-3.71, 3.71, 9.49], [-1.85, 5.56, 11.34], [-3.71, 3.71, 13.15], [-1.85, 5.56, 15.01], [-3.71, 3.71, 16.87], [-1.92, 5.75, 18.54], [-3.71, 3.73, 20.52], [-1.85, 9.27, 7.59], [-3.71, 7.42, 9.49], [-1.85, 9.27, 11.34], [-3.71, 7.42, 13.15], [-1.85, 9.27, 15.01], [-3.78, 7.45, 16.75], [-1.79, 9.09, 18.53], [-3.61, 7.48, 20.78], [-5.56, 5.56, 7.59], [-3.71, 11.13, 9.49], [-5.56, 5.56, 11.34], [0.0, 0.0, 13.15], [-5.56, 5.56, 15.01], [-7.35, 3.71, 16.84], [-5.58, 5.74, 18.71], [-3.38, 10.84, 20.54], [1.86, 5.56, 7.59], [0.0, 3.71, 9.49], [1.86, 5.56, 11.34], [0.0, 3.71, 13.15], [1.85, 5.56, 15.01], [-0.08, 3.71, 16.85], [1.85, 5.56, 18.6], [-0.31, 3.97, 20.53], [-1.85, 1.85, 7.59], [0.0, 7.42, 9.49], [-1.85, 1.85, 11.34], [0.0, 7.42, 13.15], [-1.85, 1.85, 15.01], [0.06, 7.38, 16.73], [-1.86, 1.67, 18.72], [-0.15, 7.34, 20.77], [-1.88, 7.39, 35.64], [0.88, 8.38, 35.64], [-3.65, 8.2, 34.96], [-0.98, 9.18, 34.86], [-0.05, 6.66, 34.96], [2.68, 7.48, 34.87], [-2.84, 10.22, 34.52], [-3.75, 3.69, 34.51], [-0.49, 7.8, 33.37], [-3.32, 7.03, 33.37], [-4.11, 5.09, 32.64], [-7.1, 4.11, 32.62], [-2.27, 8.86, 32.62], [-3.4, 2.3, 32.63], [-5.17, 3.33, 31.85], [-4.19, 9.64, 31.85], [0.89, 8.34, 31.0], [-1.9, 7.42, 30.99], [-0.94, 9.28, 30.3], [-3.78, 8.33, 30.08], [-2.85, 5.55, 30.31], [-5.58, 4.64, 30.08], [-3.75, 3.71, 29.4], [-2.82, 10.19, 29.42], [-1.4, 1.28, 28.56], [-0.53, 8.0, 28.55], [-6.84, 4.21, 27.78], [-4.34, 5.05, 27.76], [-3.13, 2.35, 27.76], [-2.48, 8.76, 27.77], [-2.39, 4.28, 26.96], [-5.09, 3.14, 26.97], [-1.88, 7.41, 26.11], [0.92, 8.34, 26.13], [-3.73, 8.31, 25.36], [-0.96, 9.28, 25.26], [-0.02, 6.53, 25.37], [2.74, 7.37, 25.32], [-2.79, 10.14, 24.54], [-3.74, 3.7, 24.51], [-0.45, 7.77, 23.59], [-3.33, 7.05, 23.57], [-4.14, 5.16, 23.02], [-7.05, 4.17, 23.13], [-2.12, 8.89, 22.9], [-3.35, 2.24, 23.01], [-5.25, 3.43, 22.08], [-4.18, 9.41, 22.0], [-0.02, 1.82, 35.64], [-4.69, 6.52, 35.64], [-1.79, 2.64, 34.96], [0.88, 3.62, 34.86], [-5.62, 4.81, 34.96], [-2.88, 5.63, 34.87], [-0.98, 4.65, 34.52], [1.82, 5.54, 34.51], [-6.05, 5.94, 33.37], [-1.46, 1.46, 33.37], [1.46, 6.95, 32.64], [-1.53, 5.96, 32.62], [-0.42, 3.3, 32.62], [-5.25, 7.86, 32.63], [0.39, 5.19, 31.85], [-2.34, 4.08, 31.85], [-4.68, 6.48, 31.0], [-0.04, 1.86, 30.99], [0.92, 3.72, 30.3], [-1.93, 2.77, 30.08], [2.72, 7.41, 30.31], [-0.01, 6.5, 30.08], [1.82, 5.57, 29.4], [-0.96, 4.62, 29.42], [-3.25, 6.84, 28.56], [-6.09, 6.14, 28.55], [-1.28, 6.06, 27.78], [1.23, 6.91, 27.76], [-4.99, 7.92, 27.76], [-0.63, 3.2, 27.77], [-4.23, 9.81, 26.97], [0.46, 5.02, 26.97], [-0.02, 1.85, 26.16], [-4.68, 6.5, 26.12], [-1.89, 2.75, 25.42], [0.91, 3.75, 25.33], [-5.58, 4.66, 25.42], [-2.82, 5.55, 25.26], [-0.97, 4.7, 24.54], [1.83, 5.56, 24.54], [-6.04, 5.96, 23.67], [-1.44, 1.45, 23.66], [1.66, 6.98, 22.97], [-1.66, 5.93, 22.89], [-0.44, 3.25, 23.13], [2.0, 4.14, 22.98], [0.42, 5.42, 21.99], [-2.2, 3.97, 22.09]], "largest_force_eV_per_A": 0.076}, "run_times": ["structure search with the learned potential PET-MAD and D3 (136 atoms): 258 s on 16 vCPUs (Intel Xeon).", "r²SCAN+rVV10 relaxation of a slab in our DFT code, 5 runs (40 to 136 atoms): 67 to 3,919 s each on 16 vCPUs (AMD EPYC, Intel Xeon).", "r²SCAN+rVV10 single point of a slab in our DFT code, 5 runs (40 to 136 atoms): 39 to 1,388 s each on 16 vCPUs (AMD EPYC, Intel Xeon).", "r²SCAN+rVV10 relaxation of a slab in our DFT code, 2 runs (96 atoms): 185 to 193 s each on 16 vCPUs (Intel Xeon).", "r²SCAN+rVV10 single point of a slab in our DFT code, 2 runs (96 atoms): 57 to 155 s each on 16 vCPUs (Intel Xeon)."]}